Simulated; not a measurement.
{"formula": "CsNdP4O12", "space_group": "P2_1", "property": "refractive index and optical absorption", "method": {"name": "r²SCAN by independent particles, moved to HSE06's gap, without excitons, local fields, phonons or spin–orbit coupling", "program": "our DFT code"}, "notes": ["The 4f electrons of Nd are held in the core, so every transition from or to them is missing, and the real crystal can absorb light below these onsets.", "The onsets share the error of HSE06's gap. In our tests on 19 crystals other than halides to which it gave over 6 eV, HSE06 missed the measured gap, mostly an edge of absorption, by 0.65 eV on average, and was usually too narrow.", "The remaining notes are on the crystal's structure and ground state.", "A real form can lie above another if it is made at high pressure or temperature. DFT can also misrank two forms, as r²SCAN puts rutile above anatase, and hcp Co above bcc.", "Nd is calculated as trivalent, with its 4f electrons held in the core, so their moment and levels are left out. Its PAW file is pslibrary's, regenerated with an added f projector that was set by agreement with VASP.", "The gap in r²SCAN is usually too narrow, but the 4f levels that are left out, above all Pr's and Tb's, can really lie inside a wide gap, and make the real one narrower still."], "values": {"refractive_index_at_long_wavelengths": 1.57, "electronic_permittivity": 2.45, "refractive_index_at_589_nm": 1.58, "birefringence_at_long_wavelengths": 0.009, "birefringence_at_589_nm": 0.009, "abbe_number": 75, "onset_of_direct_absorption_at_1_per_μm_eV": 7.81, "onset_above_band_gap_eV": 0.64, "onset_of_direct_absorption_at_10_per_μm_eV": 7.97, "direct_absorption_at_589_nm_per_μm": 0, "efficiency_of_an_ideal_solar_cell_0.5_μm_thick_by_direct_absorption_percent": 0.0}, "structure": {"cell": {"a": 7.165, "b": 9.234, "c": 8.832, "beta": 99.6}, "sites": [["Cs", "2a", 0.1704, 0.0002, 0.1759], ["Nd", "2a", 0.2989, 0.1646, 0.6973], ["P", "2a", 0.1453, 0.5369, 0.5427], ["P", "2a", 0.1927, 0.5919, 0.2267], ["P", "2a", 0.4164, 0.3915, 0.0699], ["P", "2a", 0.4405, 0.773, 0.6256], ["O", "2a", 0.0091, 0.1369, 0.8164], ["O", "2a", 0.0405, 0.1116, 0.4918], ["O", "2a", 0.1579, 0.4004, 0.632], ["O", "2a", 0.225, 0.4653, 0.1099], ["O", "2a", 0.2247, 0.5054, 0.3867], ["O", "2a", 0.2919, 0.6467, 0.6386], ["O", "2a", 0.3455, 0.702, 0.2335], ["O", "2a", 0.3466, 0.9157, 0.5937], ["O", "2a", 0.36, 0.3194, 0.9204], ["O", "2a", 0.4244, 0.9972, 0.9087], ["O", "2a", 0.4216, 0.2198, 0.4696], ["O", "2a", 0.4532, 0.2671, 0.198]], "relaxed_in": "r²SCAN", "starting_structure": "a calculated one from the Materials Project"}, "ground_state": {"method": "r²SCAN", "program": "our DFT code", "energy_above_hull_meV_per_atom": 7, "magnetic_order_without_4f_moments": "none"}, "notes_on_the_results": {"notes": ["Every transition is moved up by 1.09 eV, which makes the least direct gap 7.21 eV, as in HSE06. The band gap in HSE06 is 7.17 eV, and without phonons nothing is absorbed between the two.", "The transition across r²SCAN's least direct gap, at Γ, is weak: its Kane energy 2|p|²/m is 0.04 eV, as a mean over polarisations. The first transition at that point whose mean Kane energy is 1 eV or more lies 1.23 eV higher.", "Direct absorption that is under 1 per μm, but can still matter in a thick piece, begins at the least direct gap of 7.21 eV.", "The polarisations' onsets lie close together: their spread, from where one reaches 1 per μm to where all do, is 0.07 eV.", "Up to 14 eV, the mean ε₂, smoothed, has a peak of 2.6 at 12.4 eV.", "The remaining notes are on the crystal's structure and ground state.", "The crystal lies 7 meV per atom above another structure of this formula, a measured one (COD 1541197) in space group P2_1/c."], "on_the_method": {"known_error": "We have no test with 4f electrons held in the core, and in our tests on 54 other crystals with direct gaps over 1.2 eV, it missed the refractive index measured below the gap by 3% on average."}}, "run_times": {"this_property": ["Our DFT code, HSE06 single point with band energies (36 atoms, 12 k-points, bands at 6 k-points): 5.8 min on 16 vCPUs (AMD EPYC).", "Our DFT code, r²SCAN single point with independent-particle optics, 2 runs (36 atoms, 36 k-points): 36 s (1 k-point for the optics, 89 empty bands) and 6.9 min (136 empty bands) on 16 vCPUs (AMD EPYC).", "Together these used 3.5 vCPU-hours."]}}